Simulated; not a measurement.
{"formula": "Eu3S4", "space_group": "I-43d", "property": "relaxed structure and ground state", "method": {"name": "HSEsol", "program": "dft", "in_general": "The crystal is relaxed with density functional theory in a plane-wave PAW code, using HSEsol, a hybrid of PBEsol with a quarter of exact exchange at short range, with spin. DFT starts from a learned potential's guess (PET-MAD or PET-OMat) where that lies near the starting structure, and from the starting structure too where the guess goes far. A few collinear magnetic orders are tried wherever a moment survives, and the relaxation keeps the starting symmetry unless such an order lowers it. All this is at 0 K, for perfectly ordered crystals, without zero-point energy, spin–orbit coupling, a Hubbard U or long-range dispersion forces. Here r²SCAN relaxes each crystal first and searches its magnetic orders. HSEsol then relaxes it again on a coarser k-mesh, and its energy is corrected to the usual mesh by the change that r²SCAN shows between the two. In HSE06, where we tested it, that leaves an error of about 2 meV per atom in an insulator, and up to 20 in a metal. Where both functionals give a crystal no moments and a gap of over 0.15 eV, and r²SCAN shows that the coarser mesh displaces its structure, that is corrected in the same way.", "caveats": ["HSEsol keeps HSE06's screening length, which HSE06's authors chose partly by its agreement with 13 solids' measured band gaps."]}, "notes": ["Eu's 4f electrons are in the valence. Functionals often place such levels poorly, and we haven't tested HSEsol on them.", "HSEsol began from r²SCAN's result, and ran on a coarser k-mesh. Its energy is corrected to the usual mesh by the change that r²SCAN shows between the two, which in a metal leaves it uncertain by 5 to 20 meV per atom."], "caution": "Some of these results are doubtful; see the notes after them.", "structure": {"cell": {"a": 8.46}, "sites": [["Eu", "12a", 0.375, 0, 0.25], ["S", "16c", 0.0735, 0.0735, 0.0735]], "relaxed_in": "HSEsol", "starting_structure": "a measured one from the Crystallography Open Database", "before_relaxation": {"space_group": "I-43d", "cell": {"a": 8.527}, "sites": [["Eu", "12a", 0.375, 0, 0.25], ["S", "16c", 0.0721, 0.0721, 0.0721]]}}, "values": {"volume_Å3_per_atom": 21.62, "density_g_per_cm3": 6.41, "formation_energy_eV_per_atom": -2.012, "band_gap_eV": 0.0, "magnetic_order": "ferromagnetic", "net_spin_moment_μB_per_formula_unit": 19.0, "largest_atomic_spin_moment_μB": 6.37}, "measured": ["Measured at an unlisted temperature: a = 8.527 Å (Palazzi and Jaulmes, Materials Research Bulletin 13, 1153, 1978; COD 1525042). The relaxed volume is 2.3% smaller. In the measured cell, the relaxed fractional coordinates put every atom within 0.03 Å of its measured place."], "notes_on_the_results": {"notes": ["Relaxed Eu₃S₄: space group I-43d, 14 atoms in the primitive cell, 21.62 Å³ per atom, 6.41 g/cm³", "Neighbours: Eu has 8 S (4 at 2.84 and 4 at 3.02 Å). S has 6 Eu (3 at 2.84 and 3 at 3.02 Å). The shortest Eu–Eu distance is 3.96 Å.", "Formation energy: −2.012 eV per atom, from distorted bcc Eu (space group Cmme, antiferromagnetic in the lowest state that our search found in HSEsol) and orthorhombic S₈ (space group Fddd).", "A moment of about 6 μB marks Eu as trivalent, or nearly so. The real trivalent ion has no moment in its ground state, since its orbital moment, which is left out here, cancels its spin. Functionals also tend to put its one empty majority-spin 4f level too low, which can make a gap far too narrow.", "Magnetism: ferromagnetic, with a net moment of 19.00 μB per formula unit (μ₀M = 1.463 T). The pairs that S bridges at over 140° are Eu–S–Eu at 5.79 Å (162°). The moments within atomic spheres, whose radii are about 0.4 of each atom's shortest bond and so grow with it, are Eu 6.37, S −0.10 μB. This order is the lowest that a search in r²SCAN found from 13 collinear starts. In r²SCAN itself, the best order with opposed spins lies 25 meV per Eu above parallel spins.", "The d or f electrons can settle in several states. Started from orbitals that a U had ordered, they end 102 meV per atom lower than from the usual start, before HSEsol moves any atom, and that state is given. The U itself isn't in the result.", "This state shifts atoms by up to 0.02 Å, which is averaged out in the structure above.", "r²SCAN had relaxed the crystal to 22.53 Å³ per atom.", "Band gap (HSEsol): none, so it is a metal."], "on_the_method": {"caveats": ["A moment of about 6 μB marks Eu as trivalent, or nearly so. The real trivalent ion has no moment in its ground state, since its orbital moment, which is left out here, cancels its spin. Functionals also tend to put its one empty majority-spin 4f level too low, which can make a gap far too narrow."]}}, "run_times": {"this_calculation": ["r²SCAN single point, 9 runs (14 atoms, spin-polarised): from 20 s (3×3×3 k-mesh) to 87 s (256 k-points) on 4 vCPUs (AMD EPYC), summing to 8.0 min.", "r²SCAN single point (14 atoms, 7×7×7 k-mesh, spin-polarised): 22 s on 16 vCPUs (AMD EPYC).", "r²SCAN relaxation (14 atoms, 5×5×5 k-mesh, spin-polarised, 4 steps): 39 s on 16 vCPUs (AMD EPYC).", "r²SCAN single point, 5 runs (spin-polarised): from 9 s (14 atoms, 5×5×5 k-mesh, light settings) to 91 s (28 atoms, 64 k-points, light settings) on 16 vCPUs, summing to 4.0 min.", "r²SCAN single point, 7 runs (14 atoms, 32 k-points, spin-polarised): from 13 s to 26 s (both of those: light settings) on 4 vCPUs (AMD EPYC), summing to 2.4 min.", "r²SCAN relaxation (28 atoms, 128 k-points, spin-polarised, 5 steps): 4.4 min on 16 vCPUs (AMD EPYC).", "r²SCAN+U single point, 22 runs (14 atoms, spin-polarised): from 26 s to 27 min (both of those: 3×3×3 k-mesh) on 4 vCPUs (AMD EPYC), summing to 1.8 h.", "r²SCAN+U single point, 3 runs (spin-polarised): from 98 s (14 atoms, 5×5×5 k-mesh, light settings) to 5.1 min (28 atoms, 54 k-points, light settings) on 16 vCPUs (AMD EPYC), summing to 11 min.", "r²SCAN+U single point, 2 runs (28 atoms, spin-polarised): 28 min (64 k-points, light settings) and 36 min (128 k-points) on 32 vCPUs.", "r²SCAN+U search for the lowest filling of the orbitals, 2 runs (14 atoms, 2×2×2 k-mesh, spin-polarised, light settings): 55 s to 11 min each on 4 vCPUs (AMD EPYC).", "r²SCAN+U single point, with its SCF unconverged (14 atoms, 3×3×3 k-mesh, spin-polarised): 4.0 min on 4 vCPUs (AMD EPYC).", "r²SCAN+U single point, with its SCF unconverged, 4 runs (28 atoms, spin-polarised): from 8.1 min to 3.7 h (both of those: 54 k-points, light settings) on 16 vCPUs (AMD EPYC), summing to 4.5 h.", "HSEsol single point, 2 runs (14 atoms, 32 k-points, spin-polarised): 7.5 to 13 min each on 16 vCPUs (Intel Xeon).", "HSEsol single point (28 atoms, 16 k-points, spin-polarised): 2.9 h on 32 vCPUs (AMD EPYC).", "PBEsol+U single point, 2 runs (spin-polarised): 6 s (14 atoms, 2×2×2 k-mesh) and 6.1 min (28 atoms, 4 k-points) on 4 vCPUs (AMD EPYC).", "PBEsol+U search for the lowest filling of the orbitals, 2 runs (spin-polarised, light settings): 3.7 min (14 atoms, 2×2×2 k-mesh) and 7.7 min (28 atoms, 4 k-points) on 4 vCPUs (AMD EPYC).", "PBEsol+U single point, 2 runs (spin-polarised): 6 s (14 atoms, 2×2×2 k-mesh) and 16 s (28 atoms, 4 k-points) on 4 vCPUs (AMD EPYC).", "HSEsol single point, with its SCF unconverged, 3 runs (28 atoms, 16 k-points, spin-polarised): 7.0 min to 3.2 h each on 32 vCPUs (AMD EPYC), summing to 3.5 h.", "HSEsol relaxation (14 atoms, 32 k-points, spin-polarised, 6 steps): 32 min on 16 vCPUs (Intel Xeon).", "HSEsol relaxation, with its SCF unconverged (28 atoms, 16 k-points, spin-polarised): 2.2 min on 32 vCPUs (AMD EPYC).", "HSEsol relaxation, unfinished (28 atoms, 16 k-points, spin-polarised): 10 h on 32 vCPUs (AMD EPYC).", "Together these used 660 vCPU-hours."]}}